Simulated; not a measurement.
{"formula": "LiCuPtO4", "space_group": "Imma", "property": "Bader charges", "method": {"name": "r²SCAN+U (U = 3 eV on Cu), with Bader's analysis of the density", "program": "our DFT code", "known_error": "In our tests on over 100 crystals, our DFT code's and VASP's mean charges of an element differed by 0.01 e in the median, and by about 0.3 e at most, in perchlorates, where our DFT code's match a calculation with all the electrons."}, "notes": ["A Bader charge is not an oxidation state: in a salt it's usually smaller, and in an alloy it also counts how the atoms share the space.", "Our own script averages the atoms' charges, and gives any maximum of the density on a bond between two like atoms of a non-metal or metalloid to those atoms.", "Electrons between the atoms, as in an electride, count as an atom's unless the density has a maximum there.", "The values leave out spin–orbit coupling.", "The remaining notes are on the crystal's structure and ground state.", "r²SCAN+U can choose the wrong magnetic order, or give one to a crystal that really has none."], "caution": "The crystal's structure or ground state is in some doubt; see the notes after the results.", "values": {"mean_charges_e": {"Li": 0.91, "Cu": 1.23, "Pt": 1.73, "O": -0.97}, "mean_basin_volumes_Å3": {"Li": 3.4, "Cu": 9.1, "Pt": 12.1, "O": 13.1}}, "structure": {"cell": {"a": 5.625, "b": 6.068, "c": 9.005}, "sites": [["Li", "4e", 0, 0.25, 0.6565], ["Cu", "4c", 0.25, 0.25, 0.25], ["Pt", "4a", 0, 0, 0], ["O", "8h", 0, 0.0384, 0.2201], ["O", "8i", 0.2264, 0.25, 0.9788]], "relaxed_in": "r²SCAN+U (U = 3 eV on Cu)", "starting_structure": "a calculated one from the Alexandria database"}, "ground_state": {"method": "r²SCAN+U", "program": "our DFT code", "energy_above_hull_meV_per_atom": 11, "magnetic_order": "ferrimagnetic"}, "notes_on_the_results": {"notes": ["The remaining notes are on the crystal's structure and ground state.", "The crystal comes out as a metal with its U, which suits insulators: a U favours moments, and an order of charges or orbitals that would open a gap can be missed."]}, "run_times": {"this_property": ["Our DFT code, r²SCAN+U single point with Bader charges (14 atoms, 576 k-points, spin-polarised): 43 s on 16 vCPUs (Intel Xeon)."]}}